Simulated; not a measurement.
{"formula": "CoGa2Cl8", "space_group": "C2/c", "property": "magnetic ordering temperature, exchange couplings and magnons", "method": {"name": "r²SCAN+U+rVV10 (U = 2.3 eV on Co) fit to collinear orders' energies, with a classical Monte Carlo", "program": "The DFT code and UppASD 6.0.2", "known_error": "On oxides and fluorides with a U it was mostly too low, and came within a quarter of the measured ordering temperature for 7 of 9 in our first test but only 1 of 11 in a second, where it gave 0.1 to 2 times the measured one, and it was far too high for a ferromagnetic iodide."}, "notes": ["These values belong to the calculated collinear order, which may well not be the real one, and another order would have others.", "The couplings are from the energies of collinear orders, with the relaxed crystal held. 15 runs were made, in cells of up to 44 atoms. The k-meshes have 9 to 18 points.", "The model leaves out anisotropy, which can hold a collinear order against a small gain.", "The Curie–Weiss temperature is much rougher than an ordering temperature, and can have the wrong sign where couplings compete.", "A coupling's neighbours are the number of such pairs that an atom of its first site has, on average.", "With the same couplings, quantum spins S would have mean-field and Curie–Weiss temperatures (S + 1)/S times as large as these classical ones.", "With a U the couplings and magnons may still be too strong. Classical spins order too low, which can hide that in the temperature.", "The remaining notes are on the crystal's structure and ground state.", "In our tests on five chlorides and bromides, the gap in r²SCAN with a U was up to 1.5 eV too narrow.", "r²SCAN+U+rVV10 can choose the wrong magnetic order, or give one to a crystal that really has none."], "caution": "Some of these results are doubtful; see the notes after them.", "structure": {"cell": {"a": 16.918, "b": 7.42, "c": 11.638, "beta": 131.72}, "sites": [["Co", "4e", 0, -0.0107, 0.25], ["Ga", "8f", 0.0894, 0.2551, 0.536], ["Cl", "8f", 0.0717, 0.2298, 0.1937], ["Cl", "8f", 0.0867, 0.2526, 0.723], ["Cl", "8f", 0.1553, 0.0036, 0.5253], ["Cl", "8f", 0.1688, 0.4923, 0.5569]], "relaxed_in": "r²SCAN+U+rVV10 (U = 2.3 eV on Co)", "starting_structure": "a calculated one from the Alexandria database"}, "values": {"neel_temperature_K": null, "mean_field_temperature_K": null, "curie_weiss_temperature_K": -1.6, "model_keeps_the_order": false, "magnon_bandwidth_meV": null, "mean_spins_with_what_they_induce_μB": {"Co": 3.0}, "chief_couplings": [{"pair": "Co–Co", "distance_Å": 5.82, "neighbours": 2, "spins": "opposed", "J_meV": -0.08}, {"pair": "Co–Co", "distance_Å": 7.25, "neighbours": 2, "spins": "opposed", "J_meV": -0.06}, {"pair": "Co–Co", "distance_Å": 7.41, "neighbours": 2, "spins": "parallel", "J_meV": -0.04}, {"pair": "Co–Co", "distance_Å": 7.41, "neighbours": 2, "spins": "opposed", "J_meV": -0.03}]}, "ground_state": {"method": "r²SCAN+U+rVV10", "program": "dft", "energy_above_hull_meV_per_atom": 0, "magnetic_order": "antiferromagnetic", "kind_of_order_is_decided_in_this_method": false}, "notes_on_the_results": {"notes": ["They are fitted to E = −Σ J e·e over pairs of unit vectors, so a positive J favours parallel spins. There are 6 couplings, out to 9.3 Å, which take in those of longer bonds. Of the couplings, 2 are too small to tell from none, and taken as none. The fit misses the energies by 0.00 meV per spin, where those energies span 0.35 meV per spin.", "All of one atom's couplings add up to: Co +0.28 meV. In such a sum each counts as positive where it favours this order. In the model, parallel spins lie 0.35 meV per spin above this order, with the structure held.", "Cooled in UppASD, the model ends in a spiral or canted state, 0.01 meV per spin below this order. That gain is 6.8% of the cooled state's energy. In that state the Co–Co pairs at 7.41 Å that are parallel in this order have a mean cosine of −0.22, and the Co–Co pairs at 7.41 Å that are opposed in this order have a mean cosine of −0.52.", "In a classical Monte Carlo (UppASD) the cooled state orders at 0.65 K, against 1.1 K in mean field. Since that state isn't the collinear order that was calculated, neither of its temperatures is given as a value.", "The remaining notes are on the crystal's structure and ground state.", "The magnetic order is undecided, since the lowest states are too close to rank with confidence."]}, "run_times": {"this_property": ["r²SCAN+U+rVV10 single point, 15 runs (spin-polarised): from 6 s (22 atoms, 18 k-points) to 24 s (44 atoms, 12 k-points) on 16 vCPUs, summing to 4.0 min.", "UppASD, classical Heisenberg Monte Carlo temperature scan with the model's ground state (2 spins and 8 couplings per cell, supercells of some thousands of spins): 22 s on 16 vCPUs (Intel Xeon).", "Together these used 70 vCPU-minutes."]}}